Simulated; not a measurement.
{"formula": "ZnAl2O4", "space_group": "Fd-3m", "property": "point defect", "of": {"defect": "In on Zn's site"}, "method": {"name": "r²SCAN supercell at one k-point, searched from several starting structures in PBEsol, corrected for its size, and set against HSE06's band edges, with the energies of the states that are stable or nearly so from a larger supercell of 182 atoms", "program": "VASP 6.6.1, with our DFT code for the band edges and the permittivity, and pydefect 0.10.1 for the correction", "known_error": "Twenty donors' levels were 0.15 eV from measured ones on average, but the seven deeper than 0.1 eV were 0.4 off and the worst 1.4; formation energies were 0.5 eV off for Schottky and Frenkel pairs, nearly all in halides, and a like calculation of neutral oxygen vacancies was 0.8 eV off; those tests had no larger supercell."}, "notes": ["Charges from +1 to −1 were calculated, in a supercell of 84 atoms whose images lie 9.9 Å apart. There, at one mean-value k-point, away from Γ, VASP relaxed ten defect structures with PBEsol, and then, with r²SCAN, the best at each charge that the defect held. A relaxation stops, often at its first step in the second functional, once it is predicted to gain under 4 meV more in the first or 8 meV in the second, and that gain is counted. One that runs out of steps may have up to 50 meV left. The size correction (after Kumagai and Oba) uses a static permittivity of 8.6.", "The remaining notes are on the crystal's structure and ground state.", "The gap in r²SCAN is typically 20 to 30% too narrow, by our tests."], "caution": "Some of these results are doubtful; see the notes after them.", "structure": {"origin_choice": 2, "cell": {"a": 8.079}, "sites": [["Zn", "8a", 0.125, 0.125, 0.125], ["Al", "16d", 0.5, 0.5, 0.5], ["O", "32e", 0.2641, 0.2641, 0.2641]], "relaxed_in": "r²SCAN", "starting_structure": "a measured one from the Crystallography Open Database"}, "values": {"host_band_gap_eV": 5.99, "stable_charges": [1, 0], "further_charges_may_be_stable": true, "transition_levels": [{"charges": "+1/0", "above_valence_band_eV": null, "below_conduction_band_eV": null}], "formation_energy_with_fermi_level_at_valence_band_top_eV": {"+1": -2.82, "0": null, "-1": 8.71}, "formation_energy_with_fermi_level_in_mid_gap_eV": 0.17, "growth_for_these_energies": {"favours_the_defect": "most", "chemical_potentials_from_elements_at_0_K_eV": {"In": 0.0, "Zn": -0.64}, "in_equilibrium_with": ["solid Al₂O₃ from the Materials Project", "solid InO from Alexandria"]}, "unpaired_electrons": {"+1": 0, "0": 1}}, "ground_state": {"method": "r²SCAN", "program": "our DFT code", "energy_above_hull_meV_per_atom": 0, "magnetic_order": "none"}, "notes_on_the_results": {"notes": ["Aligned by the mean electrostatic potential, HSE06's valence-band top lies 0.95 eV below r²SCAN's, and its conduction-band bottom 0.25 eV above r²SCAN's, whose gap is 4.79 eV with the supercell's settings. Unless it is said below, a deep level stays put while those edges move, so its depth changes by that edge's shift.", "With r²SCAN, VASP also relaxed the states that are stable or nearly so in a larger supercell, of 182 atoms whose images lie 12.8 Å apart, and corrected them likewise. That changed their energies by +0.03 eV at +1 and −0.05 eV at 0 with the electron trapped. The results include those changes, while the structures, the relaxation that follows a capture and any other state's energy are the first cell's. Counting from the valence-band top, the first cell alone gave (+1/0) at 4.80 eV. Not all of that is settled.", "It isn't known whether the defect can turn negative.", "At a charge of +1, it has 4 O at 2.01 Å, where Zn had 4 O at 1.95 Å. At a charge of 0 the defect has the localised electron. 40% of its orbital is on one In, with 41% in all on four O nearby. The In's 4 bonds to O, of 2.01 Å, lengthen by 0.09 Å.", "The following capture's numbers are only for information, and aren't settled, since the energy of one of its two charges isn't. At a charge of 0 the defect can capture a hole from the valence-band top, which frees 4.72 eV. The atoms then move, by 1.0 amu^½ Å in mass-weighted distance, and give 1.04 eV to phonons, so the emission peaks at 3.68 eV. Of that relaxation, 0.42 eV is the correction for the cell's size, mostly for the ions' polarisation beyond it. The motion and its forces are only those within the cell. By the forces that set off that motion, the phonons' mean energy is 89 meV, and so the Huang–Rhys factor is 12. That makes the band 0.72 eV wide at half its height in the cold, and 0.74 eV at 300 K. The two states' parabolas cross 3.3 eV up, which is the classical barrier to capture without light. Any error in HSE06's gap passes into these energies.", "At a charge of 0 the electron is loosely trapped. In our tests such ones came out up to 1.1 eV deeper than in HSE06, so that charge's energy and levels aren't settled.", "These numbers aren't settled, and are only for information. With the Fermi level at the valence-band top, the formation energy came out at 1.90 eV at a charge of 0. A localised carrier's energy is from an orbital of the distorted cell without it, and moves with its band edge from r²SCAN to HSE06. Counted from the valence-band top, the runs put the level (+1/0) at 4.72 eV.", "O₂ is taken as no richer than at 1000 K and 1 bar, and all else is at 0 K. With the Fermi level less than 2.82 eV above the valence-band top its energy is below zero, so it would form until it had pushed the Fermi level back.", "Only the nearest neighbours are listed, so longer bonds may be left out. HSE06 often makes so wide a gap too narrow, by a few tenths of an eV or, in the widest, by over 2 eV, so levels may lie further from one edge or both than is given, and one just inside the true gap may be missed. The edges' error also passes into the formation energies of charged states, and of those with a shallow or localised carrier."]}, "run_times": {"this_property": ["Our DFT code, r²SCAN single point (14 atoms, 4×4×4 k-mesh): 7 s on 4 vCPUs (Intel Xeon Platinum 8488C).", "Our DFT code, HSE06 single point (14 atoms, 4×4×4 k-mesh): 12 s on 16 vCPUs (AMD EPYC).", "Our DFT code, r²SCAN single point with band energies (14 atoms, 5×5×5 k-mesh, bands at 4 k-points): 7 s on 4 vCPUs (AMD EPYC).", "Our DFT code, r²SCAN DFPT Γ-point phonons, permittivity and Born charges with their ground state (14 atoms, 4×4×4 k-mesh, further k-points of its own for the field's response): 27 s on 4 vCPUs (Intel Xeon 6975P-C).", "pydefect, finite-size charge corrections, 17 runs: 2 to 4 s each on 4 vCPUs, summing to 49 s.", "Its runs, timed or not, include those on the perfect crystal, and any on an element, but not those behind its hull of competing phases."]}}